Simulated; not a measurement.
{"formula": "C7H5CuN3O2", "space_group": "Pnma", "property": "magnetic ground state among collinear orders", "method": {"name": "r²SCAN+rVV10", "program": "dft", "known_error": "On insulators without a U in our tests, it told rightly whether a magnet has a net moment or is an antiferromagnet in 124 of 135, missed measured ordered moments by 0.4 μB on average, and gave an order to 9 of 22 that really have none. Its competing phases and elements may have used any of our builds. Put on one zero, their energies agreed within 0.13 meV per atom in nine of ten, but about one magnetic run in fifty ended in another state."}, "notes": ["The moments are spins alone, and a site's is that within a sphere whose radius is about 0.4 of its atom's shortest bond.", "A label such as N1 counts that element's sites, in the structure's order.", "r²SCAN makes azides too stable beside N₂. So an azide can seem stable though the real one would release energy by giving off N₂.", "Without a U, the gap in r²SCAN+rVV10 of a compound with moments on an open d shell can be several times too narrow."], "caution": "Some of these results are doubtful; see the notes after them.", "structure": {"cell": {"a": 6.586, "b": 7.018, "c": 16.054}, "sites": [["Cu", "4a", 0, 0, 0], ["C", "4c", 0.0288, 0.25, 0.3944], ["C", "4c", 0.3249, 0.25, 0.0651], ["C", "4c", 0.4022, 0.25, 0.3129], ["C", "8d", 0.1222, 0.0779, 0.3736], ["C", "8d", 0.1917, 0.5781, 0.8328], ["O", "8d", 0.2471, 0.0889, 0.0505], ["N", "4c", 0.2544, 0.25, 0.6759], ["N", "4c", 0.3447, 0.25, 0.6152], ["N", "4c", 0.4465, 0.25, 0.5523], ["H", "4c", 0.5474, 0.25, 0.2813], ["H", "8d", 0.0467, 0.5547, 0.3884], ["H", "8d", 0.1229, 0.055, 0.8137]], "relaxed_in": "r²SCAN+rVV10", "starting_structure": "a measured one from the Crystallography Open Database"}, "values": {"magnetic_order": "ferromagnetic", "kind_of_order_is_decided_in_this_method": false, "net_moment_μB_per_formula_unit": 1.0, "magnetisation_T": 0.063, "site_moments_μB": {"Cu": 0.63, "O": 0.06, "N1": 0.05, "N3": 0.06}, "list_of_orders": [{"order": "spins opposed in none of the Cu–Cu pairs at 3.51 Å, none at 6.59 Å and all at 8.68 Å", "energy_meV_per_magnetic_atom": 0.0}, {"order": "spins opposed in none of the Cu–Cu pairs at 3.51 Å, none at 6.59 Å and half at 8.68 Å", "energy_meV_per_magnetic_atom": 0.0}, {"order": "parallel spins", "energy_meV_per_magnetic_atom": 0}, {"order": "spins opposed in none of the Cu–Cu pairs at 3.51 Å, all at 6.59 Å and half at 8.68 Å", "energy_meV_per_magnetic_atom": 0.0}, {"order": "spins opposed in all of the Cu–Cu pairs at 3.51 Å, all at 6.59 Å and half at 8.68 Å", "energy_meV_per_magnetic_atom": 17.0}]}, "ground_state": {"method": "r²SCAN+rVV10", "program": "dft", "energy_above_hull_meV_per_atom": 318}, "notes_on_the_results": {"notes": ["By their coarse meshes of k-points, the list's energies can be several meV off.", "Its volume ends 8% smaller than in the measured structure from which it began. The calculation leaves out thermal and zero-point expansion.", "The magnetic order is undecided, since the lowest states are too close to rank with confidence. One of them has opposed spins and no net moment, and the values are for another.", "This is the lowest state found from 14 collinear starts. The list's distances and energies, per Cu, are from rougher runs with fewer k-points, on the structure relaxed from parallel spins. With the full k-points, and relaxed only where that promised a gain, the best other state lies within 0.1 meV per Cu of it. The list leaves out further states, from +8.4 up."]}}